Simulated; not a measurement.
{"material": "TiAl(101) on SiC(110) (zinc blende structure)", "family": "metal films on ceramics with which they would react", "design": {"metal": "TiAl(101)", "substrate": "SiC(110)"}, "interface": "TiAl(101) on SiC(110) (zinc blende structure)", "metal_structure": "L1₀", "model": "A clean film on a clean face, at 0 K. It is strained to a common cell with at least six of its atoms to a layer, and never to a smaller one or a multiple of that, even where the two lattices match, so it usually meets the face at many different sites. The work of adhesion is the work to part them, or twice the metal's surface energy if that is less. The contact angle follows from it by the Young–Dupré equation.", "method": "r²SCAN+rVV10 with PAW at 450 eV, in the DFT code. The learned potential PET-MAD searched for the face's reconstruction and the film's placing, and DFT relaxed the lowest that it found, with the ceramic's lower half held and the film's outer layers rigid. There is no dipole correction. Each material's crystal and surface energy, and an insulator's band edges, were calculated once beforehand, and aren't among this design's timed runs.", "check_against_measurements": {"summary": "This method failed its check. On 45 pairs that would react, changes in the work of adhesion were 1.3 J/m² from those of liquid drops, mostly read at second hand, where 0.45 was allowed and predicting none gives 0.94. Under half of the large changes had the right sign. The drops' works were divided by 0.78, for temperature. A real drop lies on the products of its reaction, while this film lies on the unreacted crystal. The angle was not scored, and the height and any barrier are unchecked.", "properties": {}}, "warnings": ["A barrier below about 1 eV may be no barrier at all, since r²SCAN's Fermi level stops near its own conduction edge, which lies up to 0.8 eV below HSE06's.", "The film is perfectly ordered, and none of its elements is let gather at a face. Its contact angle is only formal."], "work_of_adhesion_J_per_m2": 3.32, "work_to_part_J_per_m2": 3.32, "work_to_part_before_sides_relax_J_per_m2": 4.31, "work_to_part_by_PET_MAD_J_per_m2": 2.81, "given_back_as_sides_relax_J_per_m2": {"film": 0.2, "ceramic": 0.78}, "contact_angle_degrees": 51, "metal_surface_energy_J_per_m2": 2.05, "ceramic_surface_energy_mean_of_both_faces_J_per_m2": 3.4, "first_layer_above_highest_ceramic_atom_angstrom": 1.86, "first_layer_to_nearest_ceramic_atom": {"Al–C": {"least_angstrom": 2.1, "mean_angstrom": 2.49, "film_atoms": 5, "film_atoms_near_the_least": 3, "near_means_within_angstrom": 0.35}, "Al–Si": {"least_angstrom": 2.46, "mean_angstrom": 2.62, "film_atoms": 5, "film_atoms_near_the_least": 4, "near_means_within_angstrom": 0.35}, "Ti–C": {"least_angstrom": 2.09, "mean_angstrom": 2.44, "film_atoms": 5, "film_atoms_near_the_least": 2, "near_means_within_angstrom": 0.35}, "Ti–Si": {"least_angstrom": 2.35, "mean_angstrom": 2.61, "film_atoms": 5, "film_atoms_near_the_least": 3, "near_means_within_angstrom": 0.35}}, "in_the_top_angstrom_of_a_cell_of_the_bare_face": "1 C and 1 Si", "area_angstrom2": 67.0, "film_principal_strains": [0.0244, -0.0557], "angle_as_laid_between_film_shortest_in_plane_bond_and_face_shortest_repeat_degrees": 76.7, "k_mesh": [4, 3, 1], "electron_barrier_with_HSE06_edges_eV": 0.46, "ceramic_HSE06_gap_on_its_mesh_eV": 2.22, "barrier_range_over_the_middle_atoms_eV": 0.25, "barrier_definition": "The bulk's HSE06 conduction edge, lined up on the electrostatic potential at the slab's middle atoms, less the slab's r²SCAN+rVV10 Fermi level. The range is the span of those atoms' line-ups. That span is between single sites of a thin, relaxed slab, and isn't the mean's error. In 173 test designs the innermost atoms alone moved the mean by at most about 0.25 eV.", "bulk_HSE06_and_r2SCAN_edges_seconds_on_16_CPUs": 9, "crystals": ["TiAl is indexed in P4/mmm, with a = 2.806 Å, c = 4.057 Å, as DFT relaxed it. It started from the Materials Project's entry mp-1953, which PET-MAD relaxed first."], "structure_relaxed_by_PET_MAD": {"cell_angstrom": [[-6.154, 4.352, 0.0], [-3.077, -8.703, 0.0], [0.0, 0.0, 27.688]], "elements": ["C", "C", "C", "C", "C", "Si", "Si", "Si", "Si", "Si", "C", "C", "C", "C", "C", "Si", "Si", "Si", "Si", "Si", "C", "C", "C", "C", "C", "Si", "Si", "Si", "Si", "Si", "C", "C", "C", "C", "C", "Si", "Si", "Si", "Si", "Si", "C", "C", "C", "C", "C", "Si", "Si", "Si", "Si", "Si", "C", "C", "C", "C", "C", "Si", "Si", "Si", "Si", "Si", "Ti", "Ti", "Ti", "Ti", "Ti", "Al", "Al", "Al", "Al", "Al", "Ti", "Ti", "Ti", "Ti", "Ti", "Al", "Al", "Al", "Al", "Al", "Ti", "Ti", "Ti", "Ti", "Ti", "Al", "Al", "Al", "Al", "Al", "Ti", "Ti", "Ti", "Ti", "Ti", "Al", "Al", "Al", "Al", "Al"], "positions_angstrom": [[-4.609, -1.049, 5.5], [-7.686, -5.4, 5.5], [-1.532, -1.049, 5.5], [-4.609, -5.4, 5.5], [-7.686, -1.049, 5.5], [-6.147, -4.551, 5.724], [-6.147, -0.199, 5.724], [-3.07, -4.551, 5.724], [-3.07, -0.199, 5.724], [-6.147, 4.153, 5.724], [-6.15, -3.229, 7.006], [-6.15, 1.123, 7.006], [-3.073, -3.229, 7.006], [-3.073, 1.123, 7.006], [-3.073, -7.581, 7.006], [-4.612, -2.166, 6.974], [-4.612, 2.186, 6.974], [-1.535, -2.166, 6.974], [-4.612, -6.517, 6.974], [-7.689, -2.166, 6.974], [-4.616, -1.088, 8.569], [-4.616, 3.264, 8.569], [-1.539, -1.088, 8.569], [-4.616, -5.44, 8.569], [-7.693, -1.088, 8.569], [-6.154, -4.352, 8.569], [-6.154, 0.0, 8.569], [-3.077, -4.352, 8.569], [-3.077, 0.0, 8.569], [0.0, 0.0, 8.569], [-6.146, -3.255, 10.105], [-6.149, 1.093, 10.12], [-3.073, -3.259, 10.102], [-3.087, 1.071, 10.149], [-3.083, -7.611, 10.108], [-4.606, -2.173, 10.101], [-4.618, 2.171, 10.078], [-1.538, -2.165, 10.118], [-4.628, -6.543, 10.085], [-7.685, -2.182, 10.077], [-4.606, -1.109, 11.681], [-7.709, -5.397, 11.568], [-1.545, -1.069, 11.701], [-4.634, -5.439, 11.6], [-7.659, -1.06, 11.578], [-6.164, -4.353, 11.642], [-6.124, 0.006, 11.677], [-3.072, -4.385, 11.616], [-3.09, 0.003, 11.759], [-3.086, -8.665, 11.682], [-6.212, -3.348, 13.222], [-6.111, 1.086, 13.23], [-3.079, -3.414, 13.163], [-3.098, 1.099, 13.365], [-3.04, -7.559, 13.211], [-4.62, -2.311, 13.135], [-4.624, 2.235, 13.037], [-1.567, -2.268, 13.171], [-4.596, -6.506, 13.119], [-7.651, -2.169, 13.053], [-7.67, -6.712, 15.388], [-8.18, -4.058, 15.007], [-7.005, -9.248, 15.166], [-9.023, -1.433, 15.082], [-3.238, -3.066, 15.217], [-6.739, 0.22, 15.032], [-10.345, -5.75, 15.464], [-6.065, -2.32, 15.25], [-4.931, -7.577, 15.367], [-5.498, -4.911, 15.13], [-7.851, 1.334, 17.568], [-5.508, -9.095, 17.59], [-7.32, -1.281, 17.5], [-6.062, -6.477, 17.599], [-6.654, -3.875, 17.486], [-8.235, -8.248, 17.547], [-8.807, -5.576, 17.608], [-4.518, -2.132, 17.557], [-9.439, -3.013, 17.495], [-3.901, -4.744, 17.507], [-9.405, -7.134, 19.88], [-10.02, -4.523, 19.88], [-5.712, -1.042, 19.88], [-4.482, -6.264, 19.88], [-5.097, -3.653, 19.88], [-6.636, -8.005, 19.88], [-7.251, -5.394, 19.88], [-2.943, -1.912, 19.88], [-7.866, -2.783, 19.88], [-8.482, -0.172, 19.88], [-7.812, -6.852, 22.188], [-8.427, -4.242, 22.188], [-7.196, -9.464, 22.188], [-9.042, -1.631, 22.188], [-3.504, -3.371, 22.188], [-6.889, 0.11, 22.188], [-10.581, -5.982, 22.188], [-6.273, -2.501, 22.188], [-5.042, -7.723, 22.188], [-5.658, -5.112, 22.188]]}, "structure_relaxed_by_DFT": {"cell_angstrom": [[-6.154, 4.352, 0.0], [-3.077, -8.703, 0.0], [0.0, 0.0, 27.688]], "elements": ["C", "C", "C", "C", "C", "Si", "Si", "Si", "Si", "Si", "C", "C", "C", "C", "C", "Si", "Si", "Si", "Si", "Si", "C", "C", "C", "C", "C", "Si", "Si", "Si", "Si", "Si", "C", "C", "C", "C", "C", "Si", "Si", "Si", "Si", "Si", "C", "C", "C", "C", "C", "Si", "Si", "Si", "Si", "Si", "C", "C", "C", "C", "C", "Si", "Si", "Si", "Si", "Si", "Ti", "Ti", "Ti", "Ti", "Ti", "Al", "Al", "Al", "Al", "Al", "Ti", "Ti", "Ti", "Ti", "Ti", "Al", "Al", "Al", "Al", "Al", "Ti", "Ti", "Ti", "Ti", "Ti", "Al", "Al", "Al", "Al", "Al", "Ti", "Ti", "Ti", "Ti", "Ti", "Al", "Al", "Al", "Al", "Al"], "positions_angstrom": [[-4.609, -1.049, 5.5], [-7.686, -5.4, 5.5], [-1.532, -1.049, 5.5], [-4.609, -5.4, 5.5], [-7.686, -1.049, 5.5], [-6.147, -4.551, 5.724], [-6.147, -0.199, 5.724], [-3.07, -4.551, 5.724], [-3.07, -0.199, 5.724], [-6.147, 4.153, 5.724], [-6.15, -3.229, 7.006], [-6.15, 1.123, 7.006], [-3.073, -3.229, 7.006], [-3.073, 1.123, 7.006], [-3.073, -7.581, 7.006], [-4.612, -2.166, 6.974], [-4.612, 2.186, 6.974], [-1.535, -2.166, 6.974], [-4.612, -6.517, 6.974], [-7.689, -2.166, 6.974], [-4.616, -1.088, 8.569], [-4.616, 3.264, 8.569], [-1.539, -1.088, 8.569], [-4.616, -5.44, 8.569], [-7.693, -1.088, 8.569], [-6.154, -4.352, 8.569], [-6.154, 0.0, 8.569], [-3.077, -4.352, 8.569], [-3.077, 0.0, 8.569], [0.0, 0.0, 8.569], [-6.145, -3.25, 10.1], [-6.145, 1.106, 10.118], [-3.071, -3.252, 10.095], [-3.086, 1.084, 10.143], [-3.084, -7.602, 10.111], [-4.604, -2.166, 10.097], [-4.616, 2.187, 10.085], [-1.535, -2.154, 10.121], [-4.631, -6.531, 10.085], [-7.682, -2.174, 10.073], [-4.598, -1.099, 11.656], [-7.703, -5.383, 11.583], [-1.541, -1.062, 11.703], [-4.639, -5.428, 11.598], [-7.656, -1.05, 11.559], [-6.161, -4.333, 11.645], [-6.115, 0.005, 11.665], [-3.071, -4.382, 11.605], [-3.086, 0.01, 11.75], [-3.084, -8.65, 11.696], [-6.191, -3.28, 13.193], [-6.116, 1.083, 13.214], [-3.073, -3.418, 13.142], [-3.098, 1.112, 13.343], [-3.037, -7.507, 13.22], [-4.587, -2.259, 13.149], [-4.64, 2.271, 13.073], [-1.568, -2.266, 13.168], [-4.615, -6.498, 13.108], [-7.64, -2.13, 13.045], [-7.714, -6.736, 15.401], [-8.225, -4.099, 15.006], [-7.054, -9.319, 15.218], [-9.049, -1.47, 15.021], [-3.214, -3.118, 15.203], [-6.741, 0.182, 15.009], [-10.386, -5.757, 15.439], [-6.095, -2.386, 15.218], [-4.986, -7.61, 15.332], [-5.509, -4.965, 15.18], [-7.858, 1.311, 17.534], [-5.547, -9.12, 17.584], [-7.33, -1.302, 17.456], [-6.1, -6.494, 17.582], [-6.725, -3.899, 17.478], [-8.249, -8.281, 17.545], [-8.846, -5.611, 17.588], [-4.544, -2.177, 17.519], [-9.478, -3.026, 17.454], [-3.924, -4.775, 17.486], [-9.419, -7.173, 19.849], [-10.034, -4.562, 19.849], [-5.726, -1.081, 19.849], [-4.495, -6.303, 19.849], [-5.111, -3.692, 19.849], [-6.65, -8.044, 19.849], [-7.265, -5.433, 19.849], [-2.957, -1.951, 19.849], [-7.88, -2.822, 19.849], [-8.496, -0.211, 19.849], [-7.826, -6.892, 22.157], [-8.441, -4.281, 22.157], [-7.21, -9.503, 22.157], [-9.056, -1.67, 22.157], [-3.518, -3.41, 22.157], [-6.902, 0.071, 22.157], [-10.595, -6.021, 22.157], [-6.287, -2.54, 22.157], [-5.056, -7.762, 22.157], [-5.672, -5.151, 22.157]]}, "notes_on_the_results": {"warnings": ["By PET-MAD's energies of known phases, these two would react, by 0.25 eV an atom. This is their contact before any new phase has grown."]}, "run_times": ["search of a film's placings with PET-MAD (100 atoms): 54 s on 16 vCPUs (AMD EPYC).", "r²SCAN+rVV10 relaxation of a slab, 5 runs (40 to 100 atoms): 31 to 255 s each on 16 vCPUs (AMD EPYC, Intel Xeon).", "r²SCAN+rVV10 levels of a slab (100 atoms): 34 s on 16 vCPUs (AMD EPYC)."]}